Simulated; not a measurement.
{"formula": "Sr2Zn4GaSi3", "space_group": "P-4m2", "property": "optical response and colour of a metal", "method": {"name": "r²SCAN", "program": "dft", "known_error": "In our tests on 21 metals, its reflectance near 633 nm missed the measured one by 4 percentage points in the median, but by 19 to 28 in copper, TiN and AuAl₂, and in an earlier test by 38 in VN."}, "notes": ["The spectrum is that of independent particles, without local fields or spin–orbit coupling. The free electrons' damping isn't calculated, but taken as 0.1 eV. The transitions between bands are smeared by 0.1 eV, and their lifetimes, which would smooth peaks and dips, are left out.", "A reflectance is a flat surface's at normal incidence, and the colour is that of its mirror reflection in daylight. They and ε are means over polarisations. The film is free-standing and has that mean ε, and the sunlight is AM1.5G. The sphere is far smaller than the wavelength, and a value for a range is a mean over photon energy. The dip is the lowest clear local minimum from 390 to 750 nm, and its place is only rough.", "The lowest plasmon is taken as the first energy at which ε₁ rises through zero with an ε₂ under 2, or under 5 if that zero is sharp. The strongest peak of energy loss can lie far higher. Over 8 eV ε₁ often grazes zero, so the plasmon can be many eV wide, and another zero could have counted. Its energy hasn't been tested against measurement."], "values": {"unscreened_plasma_energy_of_free_electrons_eV": 4.46, "least_unscreened_plasma_energy_over_polarisations_eV": 1.57, "polarisation_of_plasmon_and_onset": "across c", "lowest_plasmon_eV": 13.59, "interband_onset_eV": null, "reflectance_percent": {"450 nm": 53, "550 nm": 46, "633 nm": 45, "650 nm": 45}, "permittivity_at_633_nm": {"ε1": 11, "ε2": 17}, "dip_in_reflectance": {"wavelength_nm": 720, "reflectance_percent": 41}, "interband_ε2": {"0.5 eV": 32, "0.75 eV": 18, "1 eV": 14, "1.25 eV": 12, "1.5 eV": 11, "2 eV": 17, "3 eV": 24, "5 eV": 6.9}, "colour_CIELAB": {"L*": 74, "a*": 2, "b*": -7, "C*": 7}, "sunlight_absorbed_by_an_opaque_piece_percent": 46, "daylight_through_a_10_nm_film_percent": 24, "width_of_hyperbolic_range_eV": 0.16, "absorption_of_a_small_sphere_in_water_um2_per_um3": {"400 to 700 nm": 9.9, "700 to 1350 nm": 7.5}, "mean_interband_ε2_from_800_to_2500_nm": 16}, "structure": {"cell": {"a": 4.251, "c": 10.634}, "sites": [["Sr", "2g", 0, 0.5, 0.246], ["Zn", "1a", 0, 0, 0], ["Zn", "1b", 0.5, 0.5, 0], ["Zn", "2g", 0, 0.5, 0.6366], ["Ga", "1c", 0.5, 0.5, 0.5], ["Si", "1d", 0, 0, 0.5], ["Si", "2g", 0, 0.5, 0.8677]], "relaxed_in": "r²SCAN", "starting_structure": "a calculated one from the Alexandria database"}, "ground_state": {"method": "r²SCAN", "program": "dft", "energy_above_hull_meV_per_atom": 19, "magnetic_order": "none"}, "notes_on_the_results": {"notes": ["The free electrons' plasma energy is 4.46 eV (5.3 across c and 1.6 along c). The plasmon is given for light polarised across c, where the crystal conducts best. That polarisation's ε₁ first rises through zero at 1.57 eV, but with an ε₂ of 10 that is too damped to count as a plasmon. The lowest zero that is sharp, or has little loss, is the plasmon at 13.59 eV.", "Up to 8 eV, the mean ε₂ of the transitions between bands has a local peak of 24 at 2.9 eV. For light polarised across c, the ε₂ of the transitions between bands is already over 1 at 0.3 eV, the lowest energy that is looked at, so no onset is given. A clear window, in which it stays under 1 just above the plasmon, is looked for only where the plasmon lies under 5 eV.", "At 633 nm, by axis, ε is 6.2 + 13i across c and 20 + 24i along c. Depending on the polarisation, it reflects 42% across c and 52% along c, a contrast of 11 points by the unrounded values.", "Between 0.5 and 5 eV, a small sphere of it in water absorbs with its most prominent peak at 1.47 eV, where its cross-section for each volume is 11 μm² per μm³ and ε is −2.6 + 10i for the polarisation that absorbs most. By 5 eV that cross-section has risen further, to 67. The sphere's plasmon needs ε₁ near −3.5 and a small ε₂.", "From 0.79 eV to 0.95 eV the crystal is hyperbolic: ε₁ is negative for one polarisation and positive for another, and in both larger in size than ε₂. The loss matters least at 0.84 eV, where ε is −39 + 19i across c and 18 + 15i along c. Its lower end is set by the positive ε₁, and just beyond it ε is 15 + 15i along c. Its upper end is set by the positive ε₁, and just beyond it ε is 18 + 18i along c."]}, "run_times": {"this_property": ["r²SCAN single point with independent-particle optics (10 atoms, 294 k-points, 147-point k-mesh for the optics, 113 bands, k·p interpolation between the k-points): 66 s on 4 vCPUs (AMD EPYC)."]}}